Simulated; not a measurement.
{"pair": "Be–Cd", "atomic_numbers": [4, 48], "series": ["Short-range repulsion between Be and another atom", "Short-range repulsion between Cd and another atom"], "about": "The energy of two neutral atoms as they're pushed together, over that of the separate atoms in the same method. It sets how an ion scatters and slows in plasma etching, sputtering and implantation. Each value is that of the lowest electronic state found with the nuclei at rest. A real collision can be too fast to stay in that state, and can eject electrons, and in a solid the neighbours change the last few eV.", "method": "All-electron calculations in PySCF, spin-unrestricted, with scalar relativity (spin-free X2C), Gaussian nuclei, density fitting and no spin–orbit coupling. The basis is Dyall's uncontracted all-electron triple-zeta one, to which we added even-tempered diffuse functions, and d and f functions in its gaps. It has no counterpoise correction. Of the functionals, r²SCAN is the main one, and only ωB97M-V has a term for dispersion.", "search": "At each distance r²SCAN searched the spins and the numbers of filled σ, π, δ and φ orbitals, in the like double-zeta basis, with real orbitals and the symmetry C2v. It moved one electron at a time, tried the neighbouring distances' configurations and orbitals, and tried opposite spins on the two atoms. The other methods ranked up to twelve of its configurations within 2 eV of its lowest, in that basis. Its own lowest few and each of theirs were then run in the triple-zeta basis, where each method gives its lowest. They all start from r²SCAN's orbitals, so they can miss a state that it puts higher or lacks, as where Hartree–Fock would part the two spins further, or slide into another of the same symmetry. No solution's stability was tested, so one may be a saddle point, and too high. For each free atom, up to eight within 2 eV were run in every method. A d-block atom was also run from every high-spin filling of its s and d orbitals, and of their hybrids. Under about 100 eV, Hartree–Fock then made a like search of its own for the pair, and gives the lower of its two results. MP2 and CCSD(T) weren't run on that search's states.", "correlated_methods": "CCSD(T) is unrestricted MP2 in the triple-zeta basis, plus the difference between CCSD(T) and MP2 in the double-zeta one, without its highest empty orbitals. For the pair it's the lowest over the configurations that are lowest in r²SCAN, ωB97M-V or MP2. A run with an amplitude over 0.6 has broken down, and isn't counted, for the pair or for an atom. CCSD(T) also needs the same Hartree–Fock determinant in both bases. So under 100 eV it isn't given where a jump in the difference between their MP2 correlation energies suggests otherwise, as at about 0.2% of points. MP2 and CCSD(T) correlate the outer 34 of the 52 electrons, and are given only at distances where a gap still lies between those and the rest. In MP2 tests of four heavy pairs that freeze shallow shells, that raised the repulsion by up to 4% at 20 to 110 eV, and by up to 16% at a few eV.", "formulas": "ZBL, Kr–C and Molière aren't calculations of this pair. They're the general screened Coulomb formulas that simulators of sputtering and implantation use, with the last two on Firsov's screening length, as in SDTrimSP's manual (Mutzke et al., report IPP 2019-02).", "numerical_checks": "A sample of 89 pairs was searched again, about twice as widely. Atoms with open d shells are the hardest to search, and there is one such atom in 39 of those pairs, and two in 14. Of the sample's 1845 distances, the second search was over 0.05 eV lower at 5 (at worst by 0.08 eV, for Mg–La at 2.2 Å, or 4% of its energy of 2.11 eV), and the first at 4 (at worst by 0.12 eV, for Br–Zr at 2 Å, or 7.1% of its energy of -1.67 eV). At 24 test geometries of 12 pairs, a much finer grid, exact integrals on the same density, and dropping fewer nearly dependent functions each moved r²SCAN's repulsion by at most 0.004 eV, and at most 0.7%.", "lab_check": "This sort of pair hasn't been checked against measurements, which we have only for pairs of noble gases. Pairs of noble gases missed our check against 26 curves of 14 pairs, which were fitted to the scattering of fast beams between 1954 and 1974, and mostly come from one review (Leonas, Sov. Phys. Usp. 15, 266 (1973)). At the middles of those curves, from 0.4 to 78 eV, r²SCAN's closest approach is off by a mean 5.4% (the mark was 5%, the signed mean is +3.7% and the worst 13%), CCSD(T)'s by 5.4% and the ZBL formula's by 9.7%. In its changes between pairs, of a mean 0.61 Å, r²SCAN is off by 21% (the mark was a third), with the right sign in 219 of the 222 over 0.1 Å.", "doubts": ["Some of these results are doubtful; see the notes after them."], "free_atoms_in_r²SCAN": {"Be": {"spin": 0, "highest_filled_level_eV": -5.75}, "Cd": {"spin": 0, "highest_filled_level_eV": -5.84}}, "energies_eV": [{"distance_Å": 0.125, "r²SCAN": 8806.7, "LDA": 8802.7, "PBE0": 8805.5, "ωB97M-V": 8807.0, "Hartree–Fock": 8807.4, "MP2": 8806.0, "CCSD(T)": 8806.4, "ZBL": 9102.5, "Kr–C": 8933.1, "Molière": 8554.4}, {"distance_Å": 0.15, "r²SCAN": 6400.4, "LDA": 6396.4, "PBE0": 6399.5, "ωB97M-V": 6400.8, "Hartree–Fock": 6401.5, "MP2": 6399.7, "CCSD(T)": 6400.1, "ZBL": 6608.1, "Kr–C": 6470.9, "Molière": 6207.4}, {"distance_Å": 0.2, "r²SCAN": 3796.3, "LDA": 3791.3, "PBE0": 3795.7, "ωB97M-V": 3797.1, "Hartree–Fock": 3799.7, "MP2": 3796.6, "CCSD(T)": 3797.1, "ZBL": 3826.5, "Kr–C": 3753.6, "Molière": 3626.7}, {"distance_Å": 0.25, "r²SCAN": 2432.1, "LDA": 2427.5, "PBE0": 2432.0, "ωB97M-V": 2433.1, "Hartree–Fock": 2436.9, "MP2": 2433.2, "CCSD(T)": 2433.9, "ZBL": 2404.8, "Kr–C": 2374.5, "Molière": 2330.0}, {"distance_Å": 0.3, "r²SCAN": 1608.8, "LDA": 1605.3, "PBE0": 1608.8, "ωB97M-V": 1609.6, "Hartree–Fock": 1611.8, "MP2": 1609.1, "CCSD(T)": 1609.6, "ZBL": 1596.5, "Kr–C": 1588.7, "Molière": 1596.7}, {"distance_Å": 0.35, "r²SCAN": 1098.6, "LDA": 1095.6, "PBE0": 1098.6, "ωB97M-V": 1099.2, "Hartree–Fock": 1100.4, "MP2": 1098.5, "CCSD(T)": 1098.7, "ZBL": 1103.6, "Kr–C": 1105.7, "Molière": 1145.5}, {"distance_Å": 0.4, "r²SCAN": 776.0, "LDA": 773.3, "PBE0": 776.0, "ωB97M-V": 776.6, "Hartree–Fock": 777.3, "MP2": 775.7, "CCSD(T)": 775.9, "ZBL": 787.2, "Kr–C": 792.7, "Molière": 849.6}, {"distance_Å": 0.45, "r²SCAN": 566.6, "LDA": 563.9, "PBE0": 566.6, "ωB97M-V": 567.1, "Hartree–Fock": 567.6, "MP2": 566.3, "CCSD(T)": 566.5, "ZBL": 576.1, "Kr–C": 581.8, "Molière": 645.9}, {"distance_Å": 0.5, "r²SCAN": 426.0, "LDA": 423.3, "PBE0": 426.0, "ωB97M-V": 426.6, "Hartree–Fock": 427.1, "MP2": 425.9, "CCSD(T)": 426.1, "ZBL": 430.5, "Kr–C": 435.4, "Molière": 500.2}, {"distance_Å": 0.6, "r²SCAN": 255.4, "LDA": 252.6, "PBE0": 255.5, "ωB97M-V": 256.1, "Hartree–Fock": 257.3, "MP2": 255.7, "CCSD(T)": 256.0, "ZBL": 252.8, "Kr–C": 255.4, "Molière": 312.0}, {"distance_Å": 0.7, "r²SCAN": 156.7, "LDA": 154.3, "PBE0": 156.9, "ωB97M-V": 157.4, "Hartree–Fock": 158.9, "MP2": 157.2, "CCSD(T)": 157.7, "ZBL": 156.3, "Kr–C": 157.4, "Molière": 201.8}, {"distance_Å": 0.8, "r²SCAN": 95.75, "LDA": 94.1, "PBE0": 95.89, "ωB97M-V": 96.3, "Hartree–Fock": 97.29, "MP2": 96.01, "CCSD(T)": 96.47, "ZBL": 100.4, "Kr–C": 100.8, "Molière": 133.7}, {"distance_Å": 0.9, "r²SCAN": 59.85, "LDA": 58.66, "PBE0": 60.07, "ωB97M-V": 60.42, "Hartree–Fock": 61.04, "MP2": 60.1, "CCSD(T)": 60.52, "ZBL": 66.4, "Kr–C": 66.44, "Molière": 90.1}, {"distance_Å": 1.0, "r²SCAN": 38.67, "LDA": 37.78, "PBE0": 38.96, "ωB97M-V": 39.28, "Hartree–Fock": 39.77, "MP2": 38.96, "CCSD(T)": 39.37, "ZBL": 44.98, "Kr–C": 44.85, "Molière": 61.53}, {"distance_Å": 1.1, "r²SCAN": 25.81, "LDA": 25.12, "PBE0": 26.15, "ωB97M-V": 26.47, "Hartree–Fock": 26.91, "MP2": 26.13, "CCSD(T)": 26.56, "ZBL": 31.07, "Kr–C": 30.84, "Molière": 42.45}, {"distance_Å": 1.2, "r²SCAN": 17.67, "LDA": 17.13, "PBE0": 18.05, "ωB97M-V": 18.38, "Hartree–Fock": 18.8, "MP2": 18.03, "CCSD(T)": 18.46, "ZBL": 21.82, "Kr–C": 21.52, "Molière": 29.54}, {"distance_Å": 1.3, "r²SCAN": 12.31, "LDA": 11.88, "PBE0": 12.7, "ωB97M-V": 13.06, "Hartree–Fock": 13.45, "MP2": 12.69, "CCSD(T)": 13.13, "ZBL": 15.56, "Kr–C": 15.19, "Molière": 20.7}, {"distance_Å": 1.4, "r²SCAN": 8.656, "LDA": 8.308, "PBE0": 9.055, "ωB97M-V": 9.438, "Hartree–Fock": 9.785, "MP2": 9.067, "CCSD(T)": 9.501, "ZBL": 11.24, "Kr–C": 10.82, "Molière": 14.59}, {"distance_Å": 1.5, "r²SCAN": 6.118, "LDA": 5.842, "PBE0": 6.512, "ωB97M-V": 6.919, "Hartree–Fock": 7.198, "MP2": 6.566, "CCSD(T)": 6.98, "ZBL": 8.225, "Kr–C": 7.773, "Molière": 10.34}, {"distance_Å": 1.6, "r²SCAN": 4.337, "LDA": 4.086, "PBE0": 4.721, "ωB97M-V": 5.071, "Hartree–Fock": 5.342, "MP2": 4.758, "CCSD(T)": 4.969, "ZBL": 6.087, "Kr–C": 5.617, "Molière": 7.356}, {"distance_Å": 1.8, "r²SCAN": 2.229, "LDA": 1.778, "PBE0": 2.463, "ωB97M-V": 2.642, "Hartree–Fock": 3.039, "MP2": 2.784, "CCSD(T)": 2.611, "ZBL": 3.439, "Kr–C": 2.978, "Molière": 3.768}, {"distance_Å": 2.0, "r²SCAN": 0.967, "LDA": 0.594, "PBE0": 1.152, "ωB97M-V": 1.336, "Hartree–Fock": 1.643, "MP2": 1.555, "CCSD(T)": 1.339, "ZBL": 2.015, "Kr–C": 1.603, "Molière": 1.954}, {"distance_Å": 2.2, "r²SCAN": 0.314, "LDA": 0.015, "PBE0": 0.464, "ωB97M-V": 0.647, "Hartree–Fock": 0.833, "MP2": 0.951, "CCSD(T)": 0.674, "ZBL": 1.219, "Kr–C": 0.873, "Molière": 1.024}, {"distance_Å": 2.4, "r²SCAN": 0.006, "LDA": -0.241, "PBE0": 0.118, "ωB97M-V": 0.292, "Hartree–Fock": 0.439, "MP2": 0.205, "CCSD(T)": 0.27, "ZBL": 0.757, "Kr–C": 0.48, "Molière": 0.541}, {"distance_Å": 2.6, "r²SCAN": -0.127, "LDA": -0.33, "PBE0": -0.042, "ωB97M-V": 0.113, "Hartree–Fock": 0.263, "MP2": 0.059, "CCSD(T)": 0.113, "ZBL": 0.48, "Kr–C": 0.266, "Molière": 0.288}], "closest_approach": {"about": "The turning point of a head-on collision with that energy in the centre-of-mass frame, by interpolating each method's energies.", "values": [{"energy_eV": 1, "distance_Å": {"r²SCAN": 1.993, "LDA": 1.915, "PBE0": 2.034, "ωB97M-V": 2.082, "Hartree–Fock": 2.146, "MP2": 2.186, "CCSD(T)": 2.089, "ZBL": 2.282, "Kr–C": 2.155, "Molière": 2.207}, "formulas'_errors_in_%_of_r²SCAN's_distance": {"ZBL": 14.5, "Kr–C": 8.1, "Molière": 10.8}, "of_the_methods_but_Hartree–Fock": {"spread_in_%_of_r²SCAN's_distance": 13.6, "against_ZBL": "all stop the atoms closer together"}}, {"energy_eV": 3, "distance_Å": {"r²SCAN": 1.713, "LDA": 1.679, "PBE0": 1.741, "ωB97M-V": 1.762, "Hartree–Fock": 1.804, "MP2": 1.772, "CCSD(T)": 1.757, "ZBL": 1.85, "Kr–C": 1.798, "Molière": 1.869}, "formulas'_errors_in_%_of_r²SCAN's_distance": {"ZBL": 8.0, "Kr–C": 4.9, "Molière": 9.1}, "of_the_methods_but_Hartree–Fock": {"spread_in_%_of_r²SCAN's_distance": 5.5, "against_ZBL": "all stop the atoms closer together"}}, {"energy_eV": 10, "distance_Å": {"r²SCAN": 1.359, "LDA": 1.348, "PBE0": 1.37, "ωB97M-V": 1.382, "Hartree–Fock": 1.393, "MP2": 1.37, "CCSD(T)": 1.384, "ZBL": 1.437, "Kr–C": 1.424, "Molière": 1.51}, "formulas'_errors_in_%_of_r²SCAN's_distance": {"ZBL": 5.8, "Kr–C": 4.8, "Molière": 11.1}, "of_the_methods_but_Hartree–Fock": {"spread_in_%_of_r²SCAN's_distance": 2.6, "against_ZBL": "all stop the atoms closer together"}}, {"energy_eV": 30, "distance_Å": {"r²SCAN": 1.062, "LDA": 1.056, "PBE0": 1.065, "ωB97M-V": 1.067, "Hartree–Fock": 1.071, "MP2": 1.065, "CCSD(T)": 1.068, "ZBL": 1.11, "Kr–C": 1.108, "Molière": 1.196}, "formulas'_errors_in_%_of_r²SCAN's_distance": {"ZBL": 4.5, "Kr–C": 4.3, "Molière": 12.6}, "of_the_methods_but_Hartree–Fock": {"spread_in_%_of_r²SCAN's_distance": 1.2, "against_ZBL": "all stop the atoms closer together"}}, {"energy_eV": 100, "distance_Å": {"r²SCAN": 0.791, "LDA": 0.787, "PBE0": 0.791, "ωB97M-V": 0.792, "Hartree–Fock": 0.794, "MP2": 0.792, "CCSD(T)": 0.792, "ZBL": 0.801, "Kr–C": 0.802, "Molière": 0.873}, "formulas'_errors_in_%_of_r²SCAN's_distance": {"ZBL": 1.2, "Kr–C": 1.4, "Molière": 10.4}, "of_the_methods_but_Hartree–Fock": {"spread_in_%_of_r²SCAN's_distance": 0.6, "against_ZBL": "all stop the atoms closer together"}}, {"energy_eV": 300, "distance_Å": {"r²SCAN": 0.568, "LDA": 0.566, "PBE0": 0.568, "ωB97M-V": 0.568, "Hartree–Fock": 0.569, "MP2": 0.568, "CCSD(T)": 0.568, "ZBL": 0.567, "Kr–C": 0.569, "Molière": 0.609}, "formulas'_errors_in_%_of_r²SCAN's_distance": {"ZBL": -0.2, "Kr–C": 0.2, "Molière": 7.3}, "of_the_methods_but_Hartree–Fock": {"spread_in_%_of_r²SCAN's_distance": 0.4, "against_ZBL": "they disagree on the sign"}}, {"energy_eV": 1000, "distance_Å": {"r²SCAN": 0.3631, "LDA": 0.3627, "PBE0": 0.3631, "ωB97M-V": 0.3632, "Hartree–Fock": 0.3633, "MP2": 0.3631, "CCSD(T)": 0.3631, "ZBL": 0.3642, "Kr–C": 0.3647, "Molière": 0.3721}, "formulas'_errors_in_%_of_r²SCAN's_distance": {"ZBL": 0.3, "Kr–C": 0.4, "Molière": 2.5}, "of_the_methods_but_Hartree–Fock": {"spread_in_%_of_r²SCAN's_distance": 0.1, "against_ZBL": "all stop the atoms closer together"}}, {"energy_eV": 3000, "distance_Å": {"r²SCAN": 0.2257, "LDA": 0.2256, "PBE0": 0.2257, "ωB97M-V": 0.2258, "Hartree–Fock": 0.2259, "MP2": 0.2258, "CCSD(T)": 0.2258, "ZBL": 0.2253, "Kr–C": 0.2235, "Molière": 0.2204}, "formulas'_errors_in_%_of_r²SCAN's_distance": {"ZBL": -0.2, "Kr–C": -1.0, "Molière": -2.4}, "of_the_methods_but_Hartree–Fock": {"spread_in_%_of_r²SCAN's_distance": 0.1, "against_ZBL": "all stop the atoms farther apart"}}]}, "momentum_transfer_cross_section": {"about": "The classical scattering integral of 1 − cos θ over the impact area, at that energy in the centre-of-mass frame, by our own quadrature. A calculated curve counts only where it's positive, so the pair's attraction is left out. The nuclear stopping is the energy that the moving atom loses to one at rest, integrated over the impact area, and so is that area times half its loss in a head-on collision. It's for the elements' mean masses, and leaves out electronic stopping.", "values": [{"energy_eV": 100, "area_Å²": {"r²SCAN": 2.36, "LDA": 2.35, "PBE0": 2.37, "ωB97M-V": 2.37, "Hartree–Fock": 2.38, "MP2": 2.36, "CCSD(T)": 2.37, "ZBL": 2.49, "Kr–C": 2.5, "Molière": 2.96}, "formulas'_errors_in_%_of_r²SCAN's_area": {"ZBL": 5.3, "Kr–C": 5.5, "Molière": 25.0}, "nuclear_stopping": {"Be on Cd": {"energy_in_the_laboratory_eV": 108, "eV_Å²": {"r²SCAN": 35.1, "ZBL": 37.0}}, "Cd on Be": {"energy_in_the_laboratory_eV": 1347, "eV_Å²": {"r²SCAN": 438.0, "ZBL": 461.0}}}}, {"energy_eV": 300, "area_Å²": {"r²SCAN": 1.3, "LDA": 1.29, "PBE0": 1.3, "ωB97M-V": 1.3, "Hartree–Fock": 1.31, "MP2": 1.3, "CCSD(T)": 1.3, "ZBL": 1.3, "Kr–C": 1.31, "Molière": 1.53}, "formulas'_errors_in_%_of_r²SCAN's_area": {"ZBL": -0.1, "Kr–C": 0.5, "Molière": 17.9}, "nuclear_stopping": {"Be on Cd": {"energy_in_the_laboratory_eV": 324, "eV_Å²": {"r²SCAN": 58.0, "ZBL": 57.9}}, "Cd on Be": {"energy_in_the_laboratory_eV": 4042, "eV_Å²": {"r²SCAN": 723.0, "ZBL": 722.0}}}}, {"energy_eV": 1000, "area_Å²": {"r²SCAN": 0.566, "LDA": 0.564, "PBE0": 0.566, "ωB97M-V": 0.567, "Hartree–Fock": 0.567, "MP2": 0.566, "CCSD(T)": 0.566, "ZBL": 0.569, "Kr–C": 0.573, "Molière": 0.627}, "formulas'_errors_in_%_of_r²SCAN's_area": {"ZBL": 0.5, "Kr–C": 1.2, "Molière": 10.6}, "nuclear_stopping": {"Be on Cd": {"energy_in_the_laboratory_eV": 1080, "eV_Å²": {"r²SCAN": 84.1, "ZBL": 84.5}}, "Cd on Be": {"energy_in_the_laboratory_eV": 13474, "eV_Å²": {"r²SCAN": 1050.0, "ZBL": 1050.0}}}}, {"energy_eV": 3000, "area_Å²": {"r²SCAN": 0.237, "LDA": 0.237, "PBE0": 0.237, "ωB97M-V": 0.237, "Hartree–Fock": 0.237, "MP2": 0.237, "CCSD(T)": 0.237, "ZBL": 0.236, "Kr–C": 0.235, "Molière": 0.236}, "formulas'_errors_in_%_of_r²SCAN's_area": {"ZBL": -0.6, "Kr–C": -1.1, "Molière": -0.3}, "nuclear_stopping": {"Be on Cd": {"energy_in_the_laboratory_eV": 3241, "eV_Å²": {"r²SCAN": 106.0, "ZBL": 105.0}}, "Cd on Be": {"energy_in_the_laboratory_eV": 40421, "eV_Å²": {"r²SCAN": 1320.0, "ZBL": 1310.0}}}}]}, "electronic_states": {"about": "In r²SCAN. The screening is the energy as a share of the bare nuclei's repulsion. The spin is the excess of electrons with one spin over those with the other, or 2S. Where S² is well over S(S + 1), the determinant mixes several spin states, and its spin needn't be the true ground state's. Other methods' spins are given where their lowest configuration's differs. A dipole is positive if the second atom's end is. The next configuration's energy is over the lowest's, and is given only where one that was run lies within 1 eV. It has to differ in its numbers of σ, π, δ or φ electrons, or of doubly filled orbitals.", "values": [{"distance_Å": 0.125, "screening": 0.398, "electrons": "22 σ, 22 π, 8 δ", "spin": 2, "S²": 2.01, "highest_filled_level_eV": -5.98, "dipole_D": -0.66, "starts_tried": 9}, {"distance_Å": 0.15, "screening": 0.347, "electrons": "22 σ, 22 π, 8 δ", "spin": 2, "S²": 2.01, "highest_filled_level_eV": -6.0, "dipole_D": -0.71, "starts_tried": 10}, {"distance_Å": 0.2, "screening": 0.275, "electrons": "22 σ, 22 π, 8 δ", "spin": 2, "S²": 2.02, "highest_filled_level_eV": -6.17, "dipole_D": -0.55, "starts_tried": 10}, {"distance_Å": 0.25, "screening": 0.22, "electrons": "22 σ, 22 π, 8 δ", "spin": 2, "S²": 2.03, "highest_filled_level_eV": -5.13, "dipole_D": -0.4, "starts_tried": 10}, {"distance_Å": 0.3, "screening": 0.175, "electrons": "22 σ, 22 π, 8 δ", "spin": 2, "S²": 2.03, "highest_filled_level_eV": -5.04, "dipole_D": -0.48, "starts_tried": 10}, {"distance_Å": 0.35, "screening": 0.139, "electrons": "22 σ, 22 π, 8 δ", "spin": 2, "S²": 2.03, "highest_filled_level_eV": -5.15, "dipole_D": -0.68, "starts_tried": 10}, {"distance_Å": 0.4, "screening": 0.112, "electrons": "22 σ, 22 π, 8 δ", "spin": 2, "S²": 2.03, "highest_filled_level_eV": -5.28, "dipole_D": -0.85, "starts_tried": 8}, {"distance_Å": 0.45, "screening": 0.0922, "electrons": "22 σ, 22 π, 8 δ", "spin": 2, "S²": 2.02, "highest_filled_level_eV": -5.4, "dipole_D": -1.01, "starts_tried": 10}, {"distance_Å": 0.5, "screening": 0.077, "electrons": "22 σ, 22 π, 8 δ", "spin": 2, "S²": 2.02, "highest_filled_level_eV": -5.5, "dipole_D": -1.24, "starts_tried": 11}, {"distance_Å": 0.6, "screening": 0.0554, "electrons": "22 σ, 22 π, 8 δ", "spin": 2, "S²": 2.03, "highest_filled_level_eV": -5.55, "dipole_D": -2.38, "starts_tried": 13}, {"distance_Å": 0.7, "screening": 0.0397, "electrons": "22 σ, 22 π, 8 δ", "spin": 2, "S²": 2.02, "highest_filled_level_eV": -5.06, "dipole_D": -2.51, "spin_in_other_methods": {"Hartree–Fock": 4}, "next_configuration_eV": 0.08, "starts_tried": 16}, {"distance_Å": 0.8, "screening": 0.0277, "electrons": "23 σ, 21 π, 8 δ", "spin": 2, "S²": 2.01, "highest_filled_level_eV": -4.5, "dipole_D": -0.29, "next_configuration_eV": 0.42, "starts_tried": 14}, {"distance_Å": 0.9, "screening": 0.0195, "electrons": "23 σ, 21 π, 8 δ", "spin": 2, "S²": 2.01, "highest_filled_level_eV": -4.42, "dipole_D": 0.1, "next_configuration_eV": 0.55, "starts_tried": 12}, {"distance_Å": 1.0, "screening": 0.014, "electrons": "23 σ, 21 π, 8 δ", "spin": 2, "S²": 2.01, "highest_filled_level_eV": -4.4, "dipole_D": 0.29, "next_configuration_eV": 0.59, "starts_tried": 12}, {"distance_Å": 1.1, "screening": 0.0103, "electrons": "23 σ, 21 π, 8 δ", "spin": 2, "S²": 2.01, "highest_filled_level_eV": -4.38, "dipole_D": 0.45, "next_configuration_eV": 0.63, "starts_tried": 12}, {"distance_Å": 1.2, "screening": 0.00767, "electrons": "23 σ, 21 π, 8 δ", "spin": 2, "S²": 2.01, "highest_filled_level_eV": -4.34, "dipole_D": 0.58, "next_configuration_eV": 0.68, "starts_tried": 13}, {"distance_Å": 1.3, "screening": 0.00579, "electrons": "23 σ, 21 π, 8 δ", "spin": 2, "S²": 2.01, "highest_filled_level_eV": -4.27, "dipole_D": 0.7, "next_configuration_eV": 0.66, "starts_tried": 13}, {"distance_Å": 1.4, "screening": 0.00438, "electrons": "23 σ, 21 π, 8 δ", "spin": 2, "S²": 2.02, "highest_filled_level_eV": -4.18, "dipole_D": 0.79, "next_configuration_eV": 0.58, "starts_tried": 13}, {"distance_Å": 1.5, "screening": 0.00332, "electrons": "23 σ, 21 π, 8 δ", "spin": 2, "S²": 2.02, "highest_filled_level_eV": -4.09, "dipole_D": 0.87, "next_configuration_eV": 0.47, "starts_tried": 12}, {"distance_Å": 1.6, "screening": 0.00251, "electrons": "23 σ, 21 π, 8 δ", "spin": 2, "S²": 2.02, "highest_filled_level_eV": -3.98, "dipole_D": 0.92, "spin_in_other_methods": {"LDA": 0, "ωB97M-V": 0, "MP2": 0, "CCSD(T)": 0}, "next_configuration_eV": 0.34, "starts_tried": 12}, {"distance_Å": 1.8, "screening": 0.00145, "electrons": "23 σ, 21 π, 8 δ", "spin": 2, "S²": 2.02, "highest_filled_level_eV": -3.78, "dipole_D": 1.0, "spin_in_other_methods": {"LDA": 0, "PBE0": 0, "ωB97M-V": 0, "MP2": 0, "CCSD(T)": 0}, "next_configuration_eV": 0.03, "starts_tried": 12}, {"distance_Å": 2.0, "screening": 0.0007, "electrons": "24 σ, 20 π, 8 δ", "spin": 0, "S²": 0.22, "highest_filled_level_eV": -4.21, "dipole_D": 0.47, "next_configuration_eV": 0.31, "starts_tried": 11}, {"distance_Å": 2.2, "screening": 0.00025, "electrons": "24 σ, 20 π, 8 δ", "spin": 0, "S²": 0.19, "highest_filled_level_eV": -4.33, "dipole_D": 0.44, "next_configuration_eV": 0.62, "starts_tried": 8}, {"distance_Å": 2.4, "screening": 5.01e-06, "electrons": "24 σ, 20 π, 8 δ", "spin": 0, "S²": 0.1, "highest_filled_level_eV": -4.48, "dipole_D": 0.45, "next_configuration_eV": 0.92, "starts_tried": 8}, {"distance_Å": 2.6, "screening": -0.00012, "electrons": "24 σ, 20 π, 8 δ", "spin": 0, "S²": 0.0, "highest_filled_level_eV": -4.69, "dipole_D": 0.44, "starts_tried": 8}]}, "convergence_with_the_basis": [{"distance_Å": 0.25, "r²SCAN_eV": {"double_zeta": 2437.4, "triple_zeta": 2432.1, "quadruple_zeta": 2431.3}, "triple_over_quadruple_in_%": 0.0}, {"distance_Å": 0.6, "r²SCAN_eV": {"double_zeta": 257.8, "triple_zeta": 255.4, "quadruple_zeta": 255.0}, "triple_over_quadruple_in_%": 0.1}, {"distance_Å": 1.1, "r²SCAN_eV": {"double_zeta": 26.29, "triple_zeta": 25.81, "quadruple_zeta": 25.74}, "triple_over_quadruple_in_%": 0.3}, {"distance_Å": 1.8, "r²SCAN_eV": {"double_zeta": 2.314, "triple_zeta": 2.229, "quadruple_zeta": 2.22}, "triple_over_quadruple_in_%": 0.4}], "against_VASP": {"about": "How close VASP's PAW files can come. These are other runs than those above: r²SCAN without spin and with Fermi smearing of 0.3 eV, for the pair and its atoms, so that both codes treat spin and occupations alike. The values are free energies. VASP had its PBE-made files, a cubic box of 11 Å and the stated cutoff. Its error is against PySCF with all electrons, and includes those of its frozen cores, its overlapping spheres, its cutoff and its box, and that of PySCF's basis. The box's reached 3.5% in tests with Cs, at 3 eV. VASP's error is given as a percentage only where the all-electron repulsion is over 3 eV. A null is a run that didn't converge or finish, as VASP's may not where its spheres overlap far.", "values": [{"distance_Å": 0.6, "all_electrons_eV": 255.7, "VASP_eV": {"Be and Cd at 400 eV": 149.0, "Be_sv and Cd at 400 eV": 283.3, "Be_sv_GW and Cd_sv_GW at 900 eV": 314.7}, "error_in_%": {"Be and Cd at 400 eV": -41.7, "Be_sv and Cd at 400 eV": 10.8, "Be_sv_GW and Cd_sv_GW at 900 eV": 23.1}}, {"distance_Å": 0.7, "all_electrons_eV": 156.7, "VASP_eV": {"Be and Cd at 400 eV": 98.36, "Be_sv and Cd at 400 eV": 178.4, "Be_sv_GW and Cd_sv_GW at 900 eV": 180.3}, "error_in_%": {"Be and Cd at 400 eV": -37.2, "Be_sv and Cd at 400 eV": 13.8, "Be_sv_GW and Cd_sv_GW at 900 eV": 15.1}}, {"distance_Å": 0.8, "all_electrons_eV": 95.68, "VASP_eV": {"Be and Cd at 400 eV": 67.24, "Be_sv and Cd at 400 eV": 113.5, "Be_sv_GW and Cd_sv_GW at 900 eV": 106.8}, "error_in_%": {"Be and Cd at 400 eV": -29.7, "Be_sv and Cd at 400 eV": 18.7, "Be_sv_GW and Cd_sv_GW at 900 eV": 11.6}}, {"distance_Å": 0.9, "all_electrons_eV": 59.77, "VASP_eV": {"Be and Cd at 400 eV": 47.1, "Be_sv and Cd at 400 eV": 71.52, "Be_sv_GW and Cd_sv_GW at 900 eV": 65.16}, "error_in_%": {"Be and Cd at 400 eV": -21.2, "Be_sv and Cd at 400 eV": 19.7, "Be_sv_GW and Cd_sv_GW at 900 eV": 9.0}}, {"distance_Å": 1.0, "all_electrons_eV": 38.6, "VASP_eV": {"Be and Cd at 400 eV": 33.48, "Be_sv and Cd at 400 eV": 44.87, "Be_sv_GW and Cd_sv_GW at 900 eV": 40.92}, "error_in_%": {"Be and Cd at 400 eV": -13.3, "Be_sv and Cd at 400 eV": 16.2, "Be_sv_GW and Cd_sv_GW at 900 eV": 6.0}}, {"distance_Å": 1.1, "all_electrons_eV": 25.75, "VASP_eV": {"Be and Cd at 400 eV": 24.0, "Be_sv and Cd at 400 eV": 28.65, "Be_sv_GW and Cd_sv_GW at 900 eV": 26.67}, "error_in_%": {"Be and Cd at 400 eV": -6.8, "Be_sv and Cd at 400 eV": 11.2, "Be_sv_GW and Cd_sv_GW at 900 eV": 3.5}}, {"distance_Å": 1.2, "all_electrons_eV": 17.64, "VASP_eV": {"Be and Cd at 400 eV": 17.26, "Be_sv and Cd at 400 eV": 18.91, "Be_sv_GW and Cd_sv_GW at 900 eV": 18.04}, "error_in_%": {"Be and Cd at 400 eV": -2.1, "Be_sv and Cd at 400 eV": 7.2, "Be_sv_GW and Cd_sv_GW at 900 eV": 2.3}}, {"distance_Å": 1.3, "all_electrons_eV": 12.29, "VASP_eV": {"Be and Cd at 400 eV": 12.38, "Be_sv and Cd at 400 eV": 12.91, "Be_sv_GW and Cd_sv_GW at 900 eV": 12.5}, "error_in_%": {"Be and Cd at 400 eV": 0.7, "Be_sv and Cd at 400 eV": 5.1, "Be_sv_GW and Cd_sv_GW at 900 eV": 1.8}}, {"distance_Å": 1.4, "all_electrons_eV": 8.638, "VASP_eV": {"Be and Cd at 400 eV": 8.822, "Be_sv and Cd at 400 eV": 9.004, "Be_sv_GW and Cd_sv_GW at 900 eV": 8.753}, "error_in_%": {"Be and Cd at 400 eV": 2.1, "Be_sv and Cd at 400 eV": 4.2, "Be_sv_GW and Cd_sv_GW at 900 eV": 1.3}}, {"distance_Å": 1.5, "all_electrons_eV": 6.082, "VASP_eV": {"Be and Cd at 400 eV": 6.232, "Be_sv and Cd at 400 eV": 6.303, "Be_sv_GW and Cd_sv_GW at 900 eV": 6.141}, "error_in_%": {"Be and Cd at 400 eV": 2.5, "Be_sv and Cd at 400 eV": 3.6, "Be_sv_GW and Cd_sv_GW at 900 eV": 1.0}}, {"distance_Å": 1.6, "all_electrons_eV": 4.26, "VASP_eV": {"Be and Cd at 400 eV": 4.357, "Be_sv and Cd at 400 eV": 4.397, "Be_sv_GW and Cd_sv_GW at 900 eV": 4.29}, "error_in_%": {"Be and Cd at 400 eV": 2.3, "Be_sv and Cd at 400 eV": 3.2, "Be_sv_GW and Cd_sv_GW at 900 eV": 0.7}}, {"distance_Å": 1.8, "all_electrons_eV": 2.002, "VASP_eV": {"Be and Cd at 400 eV": 2.036, "Be_sv and Cd at 400 eV": 2.043, "Be_sv_GW and Cd_sv_GW at 900 eV": 2.015}}]}, "notes_on_the_results": {"doubts": ["At 0.7, 2.2 Å a coupled-cluster amplitude is over 0.25, so one determinant describes the pair poorly, and MP2 and CCSD(T) are less sure there."]}, "run_times": ["a free atom's levels in PySCF, in r²SCAN and then Hartree–Fock, to choose its frozen core, 2 runs (1 atoms): 2 to 3 s each on 16 vCPUs (AMD EPYC).", "all-electron runs of a free atom in PySCF: a search of its configurations in r²SCAN, and then LDA, PBE0, ωB97M-V, Hartree–Fock, MP2 and CCSD(T), 2 runs (1 atoms): 8 to 64 s each on 16 vCPUs (AMD EPYC).", "all-electron runs of the pair at each distance in PySCF: a search of its configurations in r²SCAN, and then LDA, PBE0, ωB97M-V, Hartree–Fock, MP2 and CCSD(T) (2 atoms): 2,322 s on 32 vCPUs (Intel Xeon).", "a search of the pair's configurations, in all-electron Hartree–Fock in PySCF (2 atoms): 331 s on 16 vCPUs (Intel Xeon).", "all-electron r²SCAN single points without spin in PySCF, of the pair and its atoms (2 atoms): 66 s on 16 vCPUs (AMD EPYC)."]}